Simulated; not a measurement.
{"formula": "Pd9GaSb2", "space_group": "P4/mmm", "property": "Bader charges", "method": {"name": "r²SCAN, with Bader's analysis of the density", "program": "our DFT code", "known_error": "In our tests on over 100 crystals, our DFT code's and VASP's mean charges of an element differed by 0.01 e in the median, and by about 0.3 e at most, in perchlorates, where our DFT code's match a calculation with all the electrons."}, "notes": ["A Bader charge is not an oxidation state: in a salt it's usually smaller, and in an alloy it also counts how the atoms share the space.", "Our own script averages the atoms' charges, and gives any maximum of the density on a bond between two like atoms of a non-metal or metalloid to those atoms.", "Electrons between the atoms, as in an electride, count as an atom's unless the density has a maximum there.", "The values leave out spin–orbit coupling."], "values": {"mean_charges_e": {"Pd": -0.22, "Ga": 0.65, "Sb": 0.67}, "mean_basin_volumes_Å3": {"Pd": 15.8, "Ga": 12.4, "Sb": 16.9}}, "structure": {"cell": {"a": 3.986, "c": 11.855}, "sites": [["Pd", "1a", 0, 0, 0], ["Pd", "2e", 0, 0.5, 0.5], ["Pd", "2g", 0, 0, 0.3322], ["Pd", "4i", 0, 0.5, 0.16], ["Ga", "1c", 0.5, 0.5, 0], ["Sb", "2h", 0.5, 0.5, 0.3252]], "relaxed_in": "r²SCAN", "starting_structure": "a calculated one from the Alexandria database"}, "ground_state": {"method": "r²SCAN", "program": "our DFT code", "energy_above_hull_meV_per_atom": 36, "magnetic_order": "none"}, "run_times": {"this_property": ["Our DFT code, r²SCAN single point with Bader charges (12 atoms, 486 k-points): 35 s on 4 vCPUs (AMD EPYC)."]}}